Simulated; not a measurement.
{"formula": "Ag3Au4Zn2", "space_group": "C2/m", "property": "Mössbauer parameters", "of": {"nucleus": "197Au"}, "method": {"name": "r²SCAN", "program": "dft", "known_error": "Those of linear gold(I) were 11 to 38% too small, and those of square-planar gold(III) up to 1.9 mm/s off, most of all where the measured one is near zero."}, "notes": ["Spin–orbit coupling is left out, which can move the gradients at and beside Au. In our tests it moved some heavy elements' by next to nothing, and Bi's in Bi₂Se₃ by over half."], "values": {"sites": {"Au1": {"isomer_shift_mm_per_s": null, "quadrupole_splitting_mm_per_s": -0.71, "Vzz_1e21_V_per_m2": -6.14, "asymmetry": 0.78, "Vzz_axis": "at 86° to its shortest bond (to Zn)"}, "Au2": {"isomer_shift_mm_per_s": null, "quadrupole_splitting_mm_per_s": 0.91, "Vzz_1e21_V_per_m2": 8.41, "asymmetry": 0.37, "Vzz_axis": "at 46° to its shortest bond (to Zn)"}}}, "structure": {"cell": {"a": 9.051, "b": 3.923, "c": 8.756, "beta": 105.19}, "sites": [["Ag", "2a", 0, 0, 0], ["Ag", "4i", 0.3366, 0, 0.4474], ["Au", "4i", 0.008, 0, 0.3242], ["Au", "4i", 0.3252, 0, 0.1145], ["Zn", "4i", 0.3289, 0, 0.7756]], "relaxed_in": "r²SCAN", "starting_structure": "a calculated one from the Alexandria database"}, "ground_state": {"method": "r²SCAN", "program": "dft", "energy_above_hull_meV_per_atom": 29, "magnetic_order": "none"}, "notes_on_the_results": {"notes": ["The parameters are for atoms at rest. Velocities are for the γ ray of 77.3 keV. The splitting has the sign of eQVzz, for the ground level's tabulated quadrupole moment Q of +547 mb (Stone, IAEA, INDC(NDS)-0833, 2021). A site's number counts its element's sites in the structure's order.", "At Au1 the isomer shift comes out as +1.19 mm/s.", "At Au2 the isomer shift comes out as +1.08 mm/s.", "By Löwdin's projections in the DFT code, Au1's d orbitals hold 9.79 electrons, and dxy + dx²−y² − (dxz + dyz)/2 − dz² is 0.00, with z along the axis of Vzz; Au2's d orbitals hold 9.79 electrons, and dxy + dx²−y² − (dxz + dyz)/2 − dz² is −0.01, with z along the axis of Vzz. These counts move charge from anions to cations, so they compare only between sites with like neighbours, and to about 0.03 electron. A positive imbalance makes Vzz more positive, but uneven p orbitals, which aren't counted, often outweigh it.", "The isomer shift is against a source in Pt, from the density at the nucleus by a straight line that is fitted to the measured shifts of 12 sites. It misses those by nearly a fifth of their range, so the shift isn't given as a value."]}, "run_times": {"this_property": ["r²SCAN single point with electric field gradients (9 atoms, 2,880 k-points): 69 s on 16 vCPUs (Intel Xeon).", "r²SCAN single point with electric field gradients on a coarser k-mesh as a check (9 atoms, 1,296 k-points): 2.1 min on 4 vCPUs (Intel Xeon).", "r²SCAN single point (9 atoms, 640 k-points): 19 s on 16 vCPUs (AMD EPYC).", "Together these used 32 vCPU-minutes."]}}